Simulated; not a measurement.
{"formula": "BaSnSe2F", "space_group": "P4/nmm", "property": "plasma frequency and Fermi velocity", "method": {"name": "r²SCAN+rVV10", "program": "The DFT code and BoltzTraP2 26.3.1", "known_error": "In our tests on 28 metals, its plasma frequencies missed the measured ones by 13% in the median and were mostly too high, most of all in the magnets Fe and FeSn, at 1.7 and 2.6 times the measured."}, "notes": ["BoltzTraP2 interpolated the bands from 225 irreducible k-points. The sums over the Fermi surface are at 300 K, without spin–orbit coupling. The plasma frequency is Drude's, unscreened. All electrons are taken to have one mean free path λ, which isn't calculated. Correlations that make electrons heavier are left out."], "caution": "Some of these results are doubtful; see the notes after them.", "structure": {"origin_choice": 2, "cell": {"a": 4.201, "c": 14.251}, "sites": [["Ba", "2c", 0.25, 0.25, 0.1104], ["Sn", "2c", 0.25, 0.25, 0.6098], ["Se", "2c", 0.25, 0.25, 0.3985], ["Se", "2c", 0.25, 0.25, 0.7888], ["F", "2a", 0.75, 0.25, 0]], "relaxed_in": "r²SCAN+rVV10", "starting_structure": "a calculated one from the Alexandria database"}, "values": {"plasma_frequency_eV": 2.73, "rms_fermi_velocity_1e5_m_per_s": 4.92, "resistivity_times_mean_free_path_1e-16_ohm_m2": 33.8, "lowest_plasma_frequency_eV": 0.09, "highest_plasma_frequency_eV": 3.34, "resistivity_times_mean_free_path_along_best_axis_1e-16_ohm_m2": 22.5, "resistivity_times_mean_free_path_along_worst_axis_1e-16_ohm_m2": null}, "ground_state": {"method": "r²SCAN+rVV10", "program": "dft", "energy_above_hull_meV_per_atom": 106, "magnetic_order": "none"}, "notes_on_the_results": {"notes": ["The plasma frequency is 3.34 eV in the ab plane and 0.09 along c, with a root mean square of 2.73. On their own k-mesh, these sums have 0.30 states per eV and atom at the Fermi level.", "The resistivity times λ is 22.5 × 10⁻¹⁶ Ω m² in the ab plane and 20000 along c, with a harmonic mean of 33.8. A product of over 999 isn't given as a value, since it is only rough, and the k-mesh's noise can make it far too low.", "A plasma frequency under 0.2 eV may be mostly the k-mesh's noise."]}, "run_times": {"this_property": ["r²SCAN+rVV10 single point with band energies, 5 runs (10 atoms, 196 k-points): from 7 s (bands at 44 k-points) to 32 s (bands at 320 k-points) on 16 vCPUs, summing to 80 s.", "BoltzTraP2, band interpolation and Boltzmann transport, 3 runs (10 atoms, 2 bands): from 2 s (44 irreducible k-points) to 2 s (225 irreducible k-points) on 4 vCPUs (AMD EPYC), summing to 6 s.", "Together these used 22 vCPU-minutes."]}}